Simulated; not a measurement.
{"formula": "ScCu2Si2", "space_group": "I4/mmm", "property": "core-level binding energy in X-ray photoemission", "of": {"line": "Sc 2p3/2"}, "method": {"name": "HSE06 without the valence electrons' spin–orbit coupling, with a core electron lifted to the Fermi level on one atom in a supercell of 45 atoms, and the valence electrons relaxed (ΔSCF)", "program": "dft", "known_error": "In our tests without moments, this calculation in HSE06 missed 25 measured lines of B to Ti by 0.45 eV on average, mostly on the low side."}, "notes": ["The energies are the calculation's own, with no measured line to set their scale. In the supercell, the DFT code's search for a lower state of the electrons was off. Satellites, vibrations and surfaces are left out."], "structure": {"cell": {"a": 3.803, "c": 10.018}, "sites": [["Sc", "2a", 0, 0, 0], ["Cu", "4d", 0, 0.5, 0.25], ["Si", "4e", 0, 0, 0.3864]], "relaxed_in": "r²SCAN", "starting_structure": "a calculated one from the Materials Project"}, "values": {"binding_energy_from_the_fermi_level_eV": 398.71, "counted_from": "the Fermi level"}, "ground_state": {"method": "r²SCAN", "program": "dft", "energy_above_hull_meV_per_atom": 0, "magnetic_order": "none"}, "notes_on_the_results": {"notes": ["The same calculation in plain r²SCAN gives 401.22 eV. Part of that difference is the core's own, and alike in all of the element's crystals."]}, "run_times": {"this_property": ["HSE06 single point (5 atoms, 288 k-points): 15 s on 16 vCPUs (AMD EPYC).", "HSE06 ΔSCF core-level binding energy from a ground state and a spin-polarised core-hole run (45 atoms, 32 k-points): 33 min on 32 vCPUs (AMD EPYC).", "r²SCAN single point (5 atoms, 288 k-points): 5 s on 4 vCPUs (AMD EPYC).", "r²SCAN ΔSCF core-level binding energy from a ground state and a spin-polarised core-hole run (45 atoms, 32 k-points): 2.4 min on 16 vCPUs (AMD EPYC).", "Together these used 19 vCPU-hours."]}}